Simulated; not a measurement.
{"material": "amorphous SiO₂/largely crystalline HfO₂ with an oxide layer of 50% Dy and 50% Hg", "family": "dipole layers between amorphous silica and largely crystalline hafnia", "design": {"dopant": "Hg", "codopant": "Dy", "share": 50}, "added_cations_1e14_per_cm2": {"Dy": 3.63, "Hg": 3.63}, "method": "Learned potentials made this structure. NEP89 quenched the two films, and PET-MAD relaxed them, and then, with every mass set to 25 u, melted the middle of the stack at 5000 K, held it at 3200 K for 4.5 ps, cooled it to 1400 K in 9 ps and then to 100 K, and relaxed it. r²SCAN in our DFT code at 500 eV (PAW, Γ point, dipole correction) then relaxed it for up to 12 steps, towards 0.12 eV/Å. Atoms tagged 0 stayed where the potentials put them, and those tagged 2 moved as one body. The undoped stacks' and crystalline oxides' values were calculated beforehand in our DFT code, with the same PAW files. A threshold shift is the vacuum step of a blank, which is the same stack with a layer of HfO₂, less this stack's. The learned potential is poor for open 4f shells, so it melted Y in place of Dy, and only the DFT relaxation tells the two apart. There Dy is trivalent, with its 4f electrons held in the core, so their levels are left out of the gap.", "check_against_measurements": "This method missed its check: for six elements, differences between mean shifts were 0.32 V off, where 0.25 was allowed and predicting no change gives 0.44. That supports a large change's direction, and not its size. The other quantities are unchecked. Measured with Dy alone, in other stacks: about −0.25 V from a 1 nm cap, of which an unknown share reached the interface (Van Elshocht et al., Journal of Vacuum Science and Technology B 27, 209, 2009). No measured shift was compared for Hg.", "limits": "There is no silicon channel, gate metal or fixed charge, and the layer was put at the interface by hand. The potentials have no explicit long-range electrostatics. PET-MAD's energies favour large dipoles more than r²SCAN's do, so it probably exaggerates differences between layers. The slab's free faces can set its gap. The melt's height is fixed by an assumed volume for each oxide, which the added thickness mostly repeats.", "note": "This is one small glass. Its step scatters from glass to glass by 0.6 to 1.2 V, depending on the layer, so only the mean of many is a prediction. A state's shares are as our DFT code divides it among the atoms, and another division would give other shares.", "caution": "Some of these results are doubtful; see the notes after them.", "zero_of_the_shifts": "The blank only adds HfO₂ to HfO₂, which should shift nothing, yet its vacuum step lies 0.26 ± 0.05 V from that of the stack with no layer, for an unknown cause. So the zero of these shifts is unsure by about that much, and those from the blank were mostly more negative than the measured ones.", "r2SCAN": {"vacuum_step_hafnia_less_silica_eV": -0.18, "slab_gap_eV": 2.633, "highest_filled_state_shares": {"O": 0.96, "Si": 0.0, "Hf": 0.04, "Hg": 0.0, "Dy": 0.0}, "lowest_empty_state_shares": {"O": 0.52, "Si": 0.02, "Hf": 0.03, "Hg": 0.41, "Dy": 0.02}, "threshold_shift_V": -1.661, "largest_force_left_eV_per_angstrom": 0.1, "dopants": {"Dy": {"effective_coordination_number": 5.52, "oxygen_bond_angstrom": 2.255, "share_of_its_oxygens_on_Si": 0.45, "share_of_its_oxygens_on_Hf": 0.7}, "Hg": {"effective_coordination_number": 2.26, "oxygen_bond_angstrom": 2.064, "share_of_its_oxygens_on_Si": 0.33, "share_of_its_oxygens_on_Hf": 0.67}}, "Si_O_Si_bridges": 43, "oxygens_on_one_Si": 10, "O_O_bonds": 0}, "structure_from_the_learned_potentials": {"cell_angstrom": [10.5, 10.5, 29.0], "elements": "O Si O Si O O Si Si O Si O Si O O O O Si O O O O Si Si O O O Si O O O O O Si O O O O Si O O O O Si O O Si Si Si O O O Si O O Si O O O O O O Si Si O O O O O Si Si Si Si O Hf O O Hf O O O Hf Hf O O O Hf O Hf O Hf O O Hf O O O O Hf O O O O O Hf Hf O O Hf Hf O O Hf Hf O Hf O O Hf O O O O O O O O Hf O Hf O Hf O O O O O O Hf O O O Hf Hf Hf O O O Hg O O Dy Dy O Hg Hg O Hg O Dy Dy O O", "tags": "001110000111110001010111100110010101011101101011111100110110000000000011112222222112121111212222121111112121222222222121111222211122121211112111111111111111111111", "positions_angstrom": [[10.264, 2.8, 5.35], [2.263, 7.018, 6.895], [5.397, 5.533, 12.265], [7.709, 9.12, 13.55], [3.763, 6.603, 10.662], [3.798, 2.827, 8.139], [10.419, 5.594, 7.39], [8.931, 3.667, 5.859], [3.517, 6.931, 5.892], [4.453, 5.085, 13.576], [6.081, 2.068, 9.461], [4.517, 2.62, 9.552], [10.316, 4.015, 11.336], [5.516, 1.168, 12.886], [2.628, 7.058, 8.475], [5.298, 7.05, 7.715], [6.586, 6.3, 8.308], [7.887, 10.353, 14.6], [7.691, 7.498, 8.373], [9.073, 6.347, 10.462], [1.378, 5.684, 6.711], [9.902, 0.113, 12.372], [5.22, 10.114, 12.322], [8.986, 2.508, 9.807], [0.394, 0.077, 11.08], [4.754, 1.205, 6.198], [3.985, 2.627, 6.535], [8.636, 9.584, 12.252], [1.076, 3.673, 16.494], [5.816, 10.239, 8.169], [1.142, 0.468, 5.98], [8.101, 7.654, 14.047], [9.658, 3.0, 8.42], [5.902, 10.072, 10.824], [2.437, 2.69, 5.987], [3.427, 1.25, 14.595], [10.167, 6.987, 8.166], [10.304, 5.634, 11.317], [4.334, 3.977, 10.403], [6.138, 9.068, 13.143], [7.506, 3.908, 5.073], [1.771, 8.516, 10.448], [5.512, 0.505, 9.584], [3.308, 9.922, 7.29], [9.276, 1.656, 12.302], [5.055, 7.336, 6.128], [0.614, 9.506, 9.879], [9.074, 7.446, 9.245], [6.2, 5.773, 9.795], [7.863, 3.681, 12.22], [9.616, 8.855, 9.76], [4.902, 5.47, 10.705], [1.452, 8.335, 6.386], [1.031, 9.946, 8.387], [2.337, 7.058, 10.058], [3.992, 1.11, 9.982], [5.306, 8.948, 5.904], [1.228, 6.055, 10.693], [4.163, 3.491, 13.348], [5.923, 6.235, 5.262], [10.247, 4.506, 8.572], [1.723, 9.815, 6.965], [6.281, 4.722, 5.834], [6.855, 5.044, 7.323], [4.933, 3.802, 5.906], [8.547, 2.899, 7.242], [9.44, 5.187, 6.169], [0.447, 2.175, 7.835], [0.943, 2.064, 6.266], [4.836, 10.209, 6.863], [4.636, 2.057, 13.983], [9.06, 2.999, 11.362], [9.904, 5.985, 12.862], [7.824, 9.375, 18.401], [0.871, 6.366, 23.864], [0.866, 8.807, 23.926], [9.621, 2.42, 23.503], [2.617, 6.415, 21.905], [4.366, 6.364, 23.862], [2.618, 1.167, 21.921], [2.617, 7.661, 23.494], [6.004, 4.131, 16.327], [6.144, 0.14, 18.282], [9.617, 9.14, 22.112], [0.035, 10.428, 13.832], [6.12, 2.419, 23.503], [3.033, 0.274, 18.112], [6.269, 1.591, 19.697], [9.221, 8.867, 16.934], [2.613, 6.827, 19.758], [6.114, 6.419, 21.905], [2.872, 8.174, 18.202], [0.87, 5.002, 22.387], [2.618, 3.885, 22.106], [7.869, 8.808, 23.927], [0.868, 3.564, 23.922], [8.009, 2.54, 19.785], [9.618, 7.663, 23.496], [9.262, 0.481, 18.075], [4.294, 10.483, 20.311], [0.973, 0.014, 20.13], [3.057, 5.879, 13.744], [7.883, 10.433, 20.251], [1.075, 4.159, 18.575], [4.368, 10.254, 22.403], [0.663, 7.624, 19.462], [9.621, 6.415, 21.908], [4.347, 4.02, 18.685], [7.869, 10.255, 22.406], [6.12, 3.89, 22.108], [7.869, 1.122, 23.88], [2.619, 2.417, 23.504], [0.868, 10.254, 22.404], [9.622, 3.885, 22.104], [7.872, 5.002, 22.385], [0.872, 1.12, 23.88], [4.366, 8.806, 23.924], [9.535, 1.334, 19.844], [4.369, 1.12, 23.879], [5.992, 2.888, 18.015], [4.453, 5.297, 20.254], [9.745, 5.075, 18.205], [2.675, 2.826, 18.45], [6.119, 9.144, 22.116], [7.872, 3.564, 23.918], [6.119, 1.171, 21.921], [6.117, 7.662, 23.494], [4.045, 3.826, 16.481], [9.678, 0.006, 15.818], [8.154, 7.76, 19.553], [4.368, 5.001, 22.387], [2.617, 9.14, 22.113], [7.785, 5.368, 20.293], [9.619, 1.166, 21.922], [0.625, 2.557, 19.681], [7.866, 6.367, 23.858], [2.668, 5.397, 18.363], [2.675, 1.325, 19.844], [0.904, 5.26, 20.299], [1.31, 8.418, 15.447], [4.368, 3.563, 23.92], [9.549, 6.354, 19.822], [4.508, 9.279, 18.7], [6.188, 6.592, 19.641], [4.472, 2.522, 20.091], [5.825, 5.434, 17.97], [7.78, 4.244, 15.137], [2.05, 4.925, 15.249], [4.471, 7.784, 20.089], [3.684, 9.73, 12.405], [7.708, 2.117, 14.037], [2.572, 1.84, 16.473], [6.132, 8.144, 18.174], [0.224, 7.271, 14.221], [9.081, 3.488, 17.028], [0.959, 0.439, 16.483], [2.566, 9.222, 14.012], [8.984, 1.896, 15.743], [7.561, 5.63, 13.487], [1.05, 9.342, 18.085], [5.553, 5.419, 14.704], [5.816, 2.42, 15.047]]}, "structure_after_r2SCAN": {"cell_angstrom": [10.5, 10.5, 29.0], "elements": "O Si O Si O O Si Si O Si O Si O O O O Si O O O O Si Si O O O Si O O O O O Si O O O O Si O O O O Si O O Si Si Si O O O Si O O Si O O O O O O Si Si O O O O O Si Si Si Si O Hf O O Hf O O O Hf Hf O O O Hf O Hf O Hf O O Hf O O O O Hf O O O O O Hf Hf O O Hf Hf O O Hf Hf O Hf O O Hf O O O O O O O O Hf O Hf O Hf O O O O O O Hf O O O Hf Hf Hf O O O Hg O O Dy Dy O Hg Hg O Hg O Dy Dy O O", "tags": "001110000111110001010111100110010101011101101011111100110110000000000011112222222112121111212222121111112121222222222121111222211122121211112111111111111111111111", "positions_angstrom": [[10.264, 2.8, 5.35], [2.263, 7.018, 6.895], [5.59, 5.557, 12.278], [8.211, 9.117, 13.633], [3.854, 6.614, 10.678], [3.798, 2.827, 8.139], [10.419, 5.594, 7.39], [8.931, 3.667, 5.859], [3.517, 6.931, 5.892], [4.854, 5.064, 13.681], [6.157, 2.154, 9.305], [4.591, 2.657, 9.528], [10.43, 3.958, 11.238], [6.014, 1.222, 12.911], [2.628, 7.058, 8.475], [5.298, 7.05, 7.715], [6.586, 6.3, 8.308], [8.478, 10.377, 14.62], [7.691, 7.498, 8.373], [9.169, 6.341, 10.479], [1.378, 5.684, 6.711], [10.29, 0.209, 12.379], [5.719, 10.202, 12.323], [8.979, 2.502, 9.798], [0.623, 0.167, 10.981], [4.754, 1.205, 6.198], [3.985, 2.627, 6.535], [9.281, 9.431, 12.4], [1.727, 3.534, 16.717], [5.816, 10.239, 8.169], [1.142, 0.468, 5.98], [8.46, 7.623, 14.137], [9.658, 3.0, 8.42], [6.276, 10.232, 10.771], [2.437, 2.69, 5.987], [4.066, 1.186, 14.754], [10.167, 6.987, 8.166], [10.433, 5.575, 11.249], [4.417, 3.99, 10.42], [6.686, 9.159, 13.079], [7.506, 3.908, 5.073], [1.8, 8.472, 10.475], [5.666, 0.581, 9.562], [3.308, 9.922, 7.29], [9.409, 1.61, 12.235], [5.055, 7.336, 6.128], [0.667, 9.487, 9.879], [9.09, 7.452, 9.258], [6.254, 5.77, 9.792], [8.079, 3.691, 12.316], [9.654, 8.86, 9.776], [4.998, 5.477, 10.762], [1.452, 8.335, 6.386], [1.031, 9.946, 8.387], [2.423, 7.039, 10.061], [4.158, 1.144, 10.032], [5.306, 8.948, 5.904], [1.348, 5.97, 10.611], [4.602, 3.465, 13.492], [5.923, 6.235, 5.262], [10.247, 4.506, 8.572], [1.723, 9.815, 6.965], [6.281, 4.722, 5.834], [6.855, 5.044, 7.323], [4.933, 3.802, 5.906], [8.547, 2.899, 7.242], [9.44, 5.187, 6.169], [0.447, 2.175, 7.835], [0.943, 2.064, 6.266], [4.836, 10.209, 6.863], [5.2, 2.058, 14.075], [9.151, 2.972, 11.352], [10.2, 5.906, 12.826], [8.578, 9.36, 18.481], [1.697, 6.418, 24.024], [1.692, 8.86, 24.086], [10.446, 2.472, 23.663], [3.442, 6.468, 22.066], [5.192, 6.417, 24.023], [3.444, 1.22, 22.082], [3.442, 7.714, 23.655], [6.618, 4.157, 16.418], [6.927, 0.143, 18.397], [10.443, 9.192, 22.273], [0.56, 10.847, 13.769], [6.945, 2.472, 23.663], [3.776, 0.294, 18.29], [7.087, 1.588, 19.798], [9.574, 8.93, 16.785], [3.384, 6.844, 19.902], [6.94, 6.472, 22.065], [3.651, 8.19, 18.349], [1.696, 5.055, 22.548], [3.443, 3.938, 22.266], [8.694, 8.86, 24.088], [1.694, 3.617, 24.082], [8.875, 2.508, 19.636], [10.443, 7.716, 23.656], [10.319, 0.146, 18.38], [5.13, 10.523, 20.453], [1.829, 0.05, 20.35], [3.459, 5.837, 13.942], [8.63, 10.512, 20.404], [1.832, 4.158, 18.749], [5.194, 10.307, 22.564], [1.452, 7.66, 19.609], [10.446, 6.468, 22.069], [5.112, 4.038, 18.839], [8.695, 10.308, 22.566], [6.945, 3.943, 22.268], [8.695, 1.175, 24.041], [3.444, 2.47, 23.664], [1.694, 10.307, 22.564], [10.447, 3.938, 22.264], [8.697, 5.054, 22.545], [1.697, 1.173, 24.04], [5.192, 8.858, 24.084], [10.357, 1.27, 20.019], [5.195, 1.172, 24.039], [6.719, 2.884, 18.076], [5.278, 5.317, 20.401], [10.533, 5.092, 18.355], [3.451, 2.841, 18.643], [6.945, 9.196, 22.276], [8.697, 3.617, 24.078], [6.944, 1.224, 22.082], [6.943, 7.714, 23.655], [4.688, 3.834, 16.624], [10.418, -0.054, 15.821], [8.979, 7.779, 19.632], [5.193, 5.054, 22.547], [3.443, 9.193, 22.273], [8.587, 5.394, 20.437], [10.445, 1.219, 22.083], [1.384, 2.56, 19.841], [8.692, 6.42, 24.019], [3.432, 5.401, 18.523], [3.524, 1.365, 20.033], [1.704, 5.291, 20.455], [1.452, 8.664, 15.158], [5.193, 3.615, 24.08], [10.35, 6.377, 19.976], [5.283, 9.263, 18.864], [6.968, 6.586, 19.789], [5.31, 2.55, 20.234], [6.566, 5.439, 18.079], [8.377, 4.256, 15.231], [2.565, 4.821, 15.44], [5.244, 7.805, 20.259], [4.192, 9.768, 12.397], [8.36, 2.124, 14.279], [3.279, 1.799, 16.662], [6.883, 8.121, 18.347], [0.551, 7.318, 14.013], [9.675, 3.432, 17.33], [1.719, 0.328, 16.531], [2.901, 9.418, 13.893], [9.582, 1.793, 16.04], [7.948, 5.599, 13.578], [1.842, 9.471, 18.362], [6.031, 5.385, 14.737], [6.408, 2.443, 15.101]]}, "notes_on_the_results": {"known_limit": "Where our DFT code holds a lanthanide's 4f shell in the core, it uses pslibrary's PAW files with an added f projector. That projector was set by agreement with VASP, so a repeat in VASP isn't wholly independent. "}, "run_times": ["melt and quench of 2 cells with the learned potential PET-MAD, 64 runs (162 atoms): 2,277 to 5,205 s each on 4 vCPUs (AMD EPYC, Intel Xeon).", "r²SCAN relaxation in our DFT code, 122 runs (162 atoms): 187 to 1,549 s each on 16 vCPUs (AMD EPYC, Intel Xeon).", "HSE06 single point in our DFT code, 3 runs (162 atoms): 560 to 1,473 s each on 16 vCPUs (AMD EPYC, Intel Xeon)."]}